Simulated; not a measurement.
{"formula": "Cu2InGaO4", "space_group": "P-3m1", "property": "band gap under pressure", "method": {"name": "r²SCAN, from cells of slightly less and more volume with the shape and atoms relaxed, at 0 K", "program": "dft", "known_error": "In our tests of r²SCAN on nine mostly stiff crystals without moments, the gap's dE/d ln V was on average 1.0 eV from the measured one and its dE/dP 7 meV per GPa, though a soft crystal's error per GPa can be many times that."}, "notes": ["The remaining notes are on the crystal's structure and ground state.", "r²SCAN binds monovalent Cu in oxides too weakly against divalent Cu and the metal, by about 0.1 eV for each Cu atom in our test against measurement. So it makes Cu₂O unstable against CuO and Cu, though the real one is stable.", "r²SCAN puts Cu's and Ag's filled d levels too high, so such a compound's gap is typically 0.8 to 1.5 eV too narrow, and can close."], "values": {"gap_slope_with_pressure_meV_per_GPa": 24.2, "gap_slope_with_log_volume_eV": -3.46, "least_direct_gap_slope_with_log_volume_eV": -4.19, "hydrostatic_bulk_modulus_GPa": 143}, "structure": {"cell": {"a": 3.132, "c": 11.548}, "sites": [["Cu", "2d", "1/3", "2/3", 0.2584], ["In", "1a", 0, 0, 0], ["Ga", "1b", 0, 0, 0.5], ["O", "2d", "1/3", "2/3", 0.0992], ["O", "2d", "1/3", "2/3", 0.4177]], "relaxed_in": "r²SCAN", "starting_structure": "a calculated one from the Open Quantum Materials Database"}, "ground_state": {"method": "r²SCAN", "program": "dft", "energy_above_hull_meV_per_atom": 66, "band_gap_eV": 0.8, "magnetic_order": "none"}, "notes_on_the_results": {"notes": ["With 2% less and more volume (steps of 0.02 in ln V), and the shape and atoms relaxed, the pressure changes by +2.98 and −2.74 GPa, which is a bulk modulus of 143 GPa. Each 1% of volume changes a by 0.45% and c by 0.10%.", "The r²SCAN gap changes by +68 meV when squeezed and by −71 meV when stretched, so dE/d ln V is −3.46 eV and dE/dP is 24.2 meV per GPa.", "The least direct gap changes by +83 meV when squeezed and by −85 meV when stretched, so its dE/d ln V is −4.19 eV and its dE/dP is 29.3 meV per GPa."]}, "run_times": {"this_property": ["r²SCAN relaxation in a fixed cell, 5 runs (8 atoms, 576 k-points): from 5 s (2 steps) to 10 s (4 steps) on 16 vCPUs (AMD EPYC), summing to 36 s.", "r²SCAN single point with band energies, 3 runs (8 atoms, 300 k-points, bands at 51 k-points): 9 to 15 s each on 4 vCPUs (AMD EPYC), summing to 38 s.", "Together these used 12 vCPU-minutes."]}}